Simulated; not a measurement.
{"property": "migration barrier of a dopant or an impurity", "host": "Si2N2O", "host_structure": "orthorhombic", "guest": "F", "defect": "interstitial F", "charge": -1, "unpaired_electrons": 0, "choice_of_charge": "A rough first look in r²SCAN tried the charges +1 and −1. This one was taken as the lowest of those over part of the gap. It needn't be the stable one at a given Fermi level.", "definition": "The highest point of the lowest path that was found on which the guest can travel without end in at least one direction, counted from the defect's lowest form (a form is a relaxed local minimum), at a fixed charge and spin. As for diffusion in equilibrium, the path needn't pass through that form, though a guest that starts there has to get out of it first. The guest may take a host atom's site while that atom stays beside it (within 3.3 Å for the lowest form, unless the path has a lower one, and about 4.7 Å on the way, or 0.3 Å more in the larger cell). It leaves out the energy to form the defect, and any trapping at others.", "method": "Plane-wave PAW DFT in our DFT code, on the host's r²SCAN lattice, with the supercell fixed and all atoms free. Forms were relaxed from many starts and joined by climbing-image elastic bands, in r²SCAN at 420 eV, in 80 sites with one mean-value k-point. The search then went on from its low forms and hops in 240 sites with the Γ point. In all it took 139 relaxations and 95 bands in r²SCAN. r²SCAN's barrier is from single points on the deciding structures, at 520 eV with one mean-value k-point. HSE06's adds to each of those the change from r²SCAN to HSE06 in the 80-site cell, where both relaxed the forms and the bands. HSE06 had no search of its own. The barrier has no spin polarisation. Single points at 420 eV, with the searches' k-points, then tested the lowest form and the highest saddle against r²SCAN's triplet and, if that lay under 2.5 eV above, against a start with opposite spins. Warnings about magnetism can come from those. A charged cell has a uniform background, and no correction, which would nearly cancel in a barrier. There is no zero-point, thermal, spin–orbit or added dispersion term.", "known_errors": "Against measured barriers of interstitials, r²SCAN missed 13 in covalent semiconductors, mostly silicon, by 0.11 eV on average (at worst 0.75 too low); 5 of H, Li and He in TiO₂, SnO₂ and In₂O₃ by 0.42 eV on average (at worst 1.15 too low); and 10 loosely measured ones, most in nitrides, by 0.43 eV on average (at worst 1.15 too low). HSE06 did about as well. None was of a halogen or in HfO₂, ZrO₂ or Al₂O₃, and a measured barrier can include trapping or be along a harder direction. The search can miss a lower form or path. A second one, with other random starts and twice the effort, moved 3 of 97 barriers by over 0.1 eV. VASP, on the same structures, came within 0.02 eV of 18 r²SCAN barriers of closed-shell defects in hosts with a gap, on average, and 0.11 at worst.", "migration_barrier_eV": {"r2SCAN": 0.97, "HSE06": 0.95}, "r2SCAN_barrier_is_for_travel": "along [0 0 1]", "directions": {"about": "These are r²SCAN's as relaxed, and those by extent count from form A. Directions and planes are in the conventional cell, and stand for their equivalents, which together may span more dimensions than one path does. All but the lowest had a lighter search, and so are upper bounds.", "r2SCAN_barriers_by_extent_of_travel_eV": {"along [0 0 1]": 0.97, "within the (1 0 0) plane": 1.99}}, "path": {"about": "Structures and energies here are r²SCAN's as relaxed, before the final single points, and energies count from form A. A letter stands for all of a form's copies by symmetry, and a hop may be taken either way. Up to five of the lowest forms are listed, with those on the path. Other atoms than those named may lie well off their sites.", "forms": {"A": {"r2SCAN_energy_eV": 0.0, "is": "F between the sites. Nearest to the guest are 1 Si at 1.73 Å."}, "B": {"r2SCAN_energy_eV": 0.23, "is": "F between the sites. Nearest to the guest are 1 Si at 1.85 Å, 1 O at 2.24 Å and 1 Si at 2.26 Å."}, "C": {"r2SCAN_energy_eV": 0.33, "is": "F between the sites. Nearest to the guest are 1 Si at 1.79 Å."}}, "hops": [{"hop": 1, "between": ["A", "B"], "largest_moves": "F by 2.7 Å and O by 1.3 Å", "r2SCAN_energies_along_it_eV": [0.0, 0.11, 0.41, 0.82, 0.97, 0.87, 0.62, 0.36, 0.23], "is_the_highest": true}, {"hop": 2, "between": ["A", "B"], "largest_moves": "F by 2.2 Å", "r2SCAN_energies_along_it_eV": [0.0, 0.23, 0.35, 0.42, 0.62, 0.31, 0.33, 0.23]}], "a_sequence_of_hops_that_repeats": [1, 2], "at_the_highest_saddle": "Nearest to the guest are 1 Si at 1.76 Å."}, "r2SCAN_as_relaxed_by_sites_in_the_supercell_eV": {"80": 0.96, "240": 0.97, "80, for the larger cell's form and saddle": 1.04}, "structures": {"about": "The cells are the host's r²SCAN ones. The atoms are those within 4.5 Å of the guest, in Å from it, as r²SCAN relaxed them. The saddle needn't lie beside the lowest form.", "space_group": "Cmc2_1 (36)", "conventional_cell_ang": [[8.884, 0.0, 0.0], [0.0, 5.501, 0.0], [0.0, 0.0, 4.856]], "supercell_ang": [[8.884, 11.003, 0.0], [8.884, -11.003, 0.0], [8.884, 0.0, -14.568]], "lowest_form": ["F 0.00 0.00 0.00", "Si -0.83 1.40 -0.57", "O 0.63 1.78 -1.23", "N -2.01 0.38 -1.39", "N -1.39 1.77 1.07", "N -2.10 -1.02 1.09", "O 0.50 -1.94 1.62", "Si -2.35 -1.11 -0.62", "Si 2.15 1.71 -0.70", "Si -2.34 0.54 1.80", "Si -1.09 -2.21 1.81", "N -1.43 -2.36 -1.38", "N 2.45 1.80 1.00", "N 3.00 -0.96 1.04", "N 3.03 0.41 -1.40", "Si 2.08 -2.20 1.80", "Si 3.38 -1.10 -0.63", "N -1.45 3.06 -1.35", "N 2.47 -2.35 -1.39", "O 0.52 -1.88 -3.31", "Si 3.37 0.56 1.77", "Si -1.05 3.28 1.79", "Si -2.35 0.55 -3.05", "Si -1.05 -2.20 -3.05", "O 0.52 3.66 1.56", "N -1.99 0.39 3.49", "Si -1.03 -3.85 -0.62", "N -1.42 -3.72 1.05", "O 0.52 1.31 3.99", "O -3.93 -1.46 -0.90", "Si 2.09 3.31 1.77", "O 0.54 -4.18 -0.86", "Si 2.09 -2.20 -3.06", "O -3.92 0.92 1.57", "N 2.65 3.19 -1.44", "N -1.98 -0.97 -3.81", "N -1.39 1.77 -3.81", "Si 2.11 -3.85 -0.63", "N -1.44 -2.37 3.49"], "highest_saddle": ["F 0.00 0.00 0.00", "Si -0.87 -1.21 0.94", "O 0.68 -1.75 1.19", "N -2.28 -0.19 0.36", "Si -2.38 -0.28 -1.35", "O 0.57 2.20 -1.67", "Si 2.24 -1.50 1.10", "Si -2.40 1.38 1.04", "N -1.40 2.60 0.29", "N -1.41 -1.49 -2.14", "Si -1.01 2.45 -1.37", "N 3.01 -0.17 0.31", "N -1.95 1.23 -2.12", "N -1.43 -2.78 0.24", "N -1.32 -1.44 2.68", "Si -1.00 -2.99 -1.38", "Si 2.13 2.46 -1.38", "N -1.97 1.27 2.71", "N 2.51 2.59 0.30", "N 2.53 -1.54 -2.15", "Si 3.42 -0.30 -1.36", "O 0.58 -3.33 -1.58", "Si 3.42 1.34 1.06", "O 0.57 2.14 3.23", "N 3.06 1.21 -2.12", "Si 2.17 -3.05 -1.38", "N 2.71 -2.92 0.24", "Si -2.29 -0.27 3.45", "Si -1.01 -1.35 -3.80", "N 2.68 -1.59 2.76", "O 0.57 -1.05 -4.06", "N 3.07 1.20 2.74", "Si -0.99 4.10 1.04", "O -3.92 -0.61 -1.77", "Si -1.01 2.47 3.46", "O -3.94 1.87 0.83"]}, "warnings_in_any_run_including_those_set_aside": {"cutoff_below_recommended": "The cutoff of 420 eV is below the recommended 500 eV.", "neb_end_point": "The last end point is at least 0.322 eV higher than another geometry on the same side of the energy maximum, so the barrier from this end point is underestimated.", "barrier_in_doubt": "The path is highest at an end point, so it has no barrier, to the accuracy of force_tolerance.", "lost_moment": "An atom or the cell lost its initial magnetic moment."}, "run_times": ["a first look at one charge, with several r²SCAN relaxations side by side, in our DFT code (81 atoms): 106 s on 16 vCPUs (AMD EPYC).", "a stretch of the search, which is many r²SCAN relaxations and elastic bands, in our DFT code, 2 runs (81 to 241 atoms): 4,459 to 4,798 s each on 16 vCPUs (AMD EPYC).", "r²SCAN single point, in our DFT code, 2 runs (81 atoms): 13 to 14 s each on 16 vCPUs (AMD EPYC).", "r²SCAN single point, at the higher cutoff and on the finer mesh, in our DFT code, 3 runs (241 atoms): 41 to 56 s each on 16 vCPUs (AMD EPYC).", "relaxations in r²SCAN and then in HSE06, in our DFT code (81 atoms): 49 s on 16 vCPUs (AMD EPYC).", "elastic bands in r²SCAN and then in HSE06, with their ends' relaxations, in our DFT code, 2 runs (81 atoms): 260 to 269 s each on 16 vCPUs (AMD EPYC).", "HSE06 single point, in our DFT code (81 atoms): 37 s on 16 vCPUs (AMD EPYC).", "r²SCAN single points that test a closed shell against spin-polarised states, in our DFT code, 3 runs (81 to 241 atoms): 31 to 107 s each on 16 vCPUs (AMD EPYC)."]}